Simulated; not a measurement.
{"material": "Ga", "space_group": "R-3m (166)", "method": "Plane-wave PAW DFT in our DFT code, on a perfect, fully ordered crystal, which may really be disordered, or stable only at another pressure or temperature. The main method, r²SCAN, relaxed it at 0 K within its space group, and searched its primitive cell for a lower electronic or magnetic state. Its Fermi surface is in r²SCAN, PBEsol, LAK (the meta-GGA of Lebeda, Aschebrock and Kümmel), HSE06 and r²SCAN with spin–orbit coupling, all from that structure and any moments, with no further search. Spin–orbit coupling is left out unless it's named. The interpolated bands were cut into sheets at a row of energies, for a thermal mean at 295 K, and Chambers's formula was summed over the electrons' semiclassical orbits on them, without magnetic breakdown. Except in any section on phonons, the scattering isn't calculated. Every state is assumed to have either the same mean free path λ or the same relaxation time, whose size then cancels from the weak-field Hall coefficient. In r²SCAN, PBEsol, LAK, HSE06 and r²SCAN with spin–orbit coupling the sheets are the program's coarser ones, since the run with the usual ones failed. The Hall tensors for assumed scattering in r²SCAN, PBEsol, LAK, HSE06 and r²SCAN with spin–orbit coupling, at 295 K, and any bands' parts of them, come instead from further runs, in which our own code summed the weak-field limit of Chambers's formula over the sheets' triangles, with no orbits. Those sheets were cut at the usual accuracy.", "definitions": "The Hall tensor R is that of E = (R B) × J, and is negative for electrons. Its mean is a third of its trace. The Hall density is 1/|eR|, from that mean, and counts the carriers only for a single round pocket. ρλ is the resistivity times an equal path, and its mean is that of the mean conductivity. The Hall mobility is the size of the mean R over the mean resistivity, so in an anisotropic metal it mixes directions. It's left out where the anisotropy is extreme, or puts it above the mobility for every choice of axes. The ballistic conductance is per area of the named plane. x lies along a, y in the plane of a and b, and z at right angles to both.", "tests": "Our tests, as shares of a Hall tensor's largest component (or of 0.5e-10 m³/C, if that is more), for assumed scattering: in the main method, finer meshes and sheets moved about 4,000 metals' tensors at 0 K by a median 0.3%, about one in 100 by over 10%, and the worst by 56%. Our own sum over the triangles stands in for the orbits where the usual sheets failed, where ρλ differs over tenfold between directions, or where the tensors at 0 and 295 K lie very far apart. In PBEsol, VASP with BoltzTraP2 repeated 131 cells of up to 8 atoms within a median 2.5% for equal paths and 5% for equal times, though a tenth were over about 20% off, and the worst 73%. The finer settings moved the mean transverse magnetoresistance at 100 T nm by a median 0.3% of itself and up to 20%, where it's over 0.001%. HSE06's k-mesh is twice as coarse as the others', and neither it nor the phonons' meshes were tested.", "lab_check": "Our Hall coefficients missed their lab check, which was fixed beforehand for equal paths. In 16 nonmagnetic elements at room temperature, the main method's differed from the measured ones by a median 59%, and had the wrong sign in 5 of the 14 that aren't near zero. For equal times they differed by 41%, with one of those signs wrong and another value near zero, and with the phonons' own scattering by 24% (in 15), with none wrong. Most of the measurements were taken at second hand, and one doubtful one was left out.", "series": ["Elemental metals: Hall coefficients"], "doubts": ["Some of these results are doubtful; see the notes after them."], "with_the_phonons'_scattering": "Its phonons weren't calculated, so its stability is unchecked too.", "Hall_coefficient_at_295_K_for_assumed_scattering_1e-10_m3_C": {"r²SCAN": {"equal_mean_free_paths": {"field along a": -0.268, "field along c": -0.883, "mean": -0.473}, "equal_relaxation_times": {"field along a": 0.376, "field along c": 1.73, "mean": 0.829}}, "PBEsol": {"equal_mean_free_paths": {"field along a": 0.082, "field along c": -0.572, "mean": -0.136}, "equal_relaxation_times": {"field along a": 0.535, "field along c": 1.41, "mean": 0.828}}, "LAK": {"equal_mean_free_paths": {"field along a": -0.17, "field along c": -0.711, "mean": -0.35}, "equal_relaxation_times": {"field along a": 0.203, "field along c": 1.69, "mean": 0.699}}, "HSE06": {"equal_mean_free_paths": {"field along a": -0.297, "field along c": -0.729, "mean": -0.441}, "equal_relaxation_times": {"field along a": 0.327, "field along c": 1.81, "mean": 0.821}}, "r²SCAN with spin–orbit coupling": {"equal_mean_free_paths": {"field along a": -0.308, "field along c": -0.872, "mean": -0.496}, "equal_relaxation_times": {"field along a": 0.385, "field along c": 1.77, "mean": 0.847}}}, "its_mean_for_equal_paths": {"sign": "All 5 methods with a value have it negative, though they share that assumption.", "range_across_methods_1e-10_m3_C": 0.36, "as_percent_of_their_mean_size": 95.0, "equal_times_give_the_opposite_sign_in": ["r²SCAN", "PBEsol", "LAK", "HSE06", "r²SCAN with spin–orbit coupling"]}, "by_band_in_r²SCAN_for_equal_paths": {"about": "The bands near the Fermi level, upwards in energy, but for those with next to no part. Two that a screw axis sticks together on a face of the zone count as one.", "bands": [{"percent_of_the_conductivity": 1.6, "part_of_the_mean_Hall_coefficient_1e-10_m3_C": 0.69}, {"percent_of_the_conductivity": 19.7, "part_of_the_mean_Hall_coefficient_1e-10_m3_C": 3.0}, {"percent_of_the_conductivity": 37.9, "part_of_the_mean_Hall_coefficient_1e-10_m3_C": 0.14}, {"percent_of_the_conductivity": 19.0, "part_of_the_mean_Hall_coefficient_1e-10_m3_C": -2.37}, {"percent_of_the_conductivity": 8.8, "part_of_the_mean_Hall_coefficient_1e-10_m3_C": -0.56}, {"percent_of_the_conductivity": 5.8, "part_of_the_mean_Hall_coefficient_1e-10_m3_C": -0.538}, {"percent_of_the_conductivity": 4.5, "part_of_the_mean_Hall_coefficient_1e-10_m3_C": -0.465}, {"percent_of_the_conductivity": 2.8, "part_of_the_mean_Hall_coefficient_1e-10_m3_C": -0.376}]}, "magnetoresistance": {"about": "The rise of the resistivity in a field, in % and to no finer than 0.001, for equal paths. It depends only on the field times the path. A mean is over fields and currents along x, y and z. These values have no lab check.", "transverse_mean": {"r²SCAN": {"100 T nm": 10.0, "1000 T nm": 140.0}, "PBEsol": {"100 T nm": 12.0, "1000 T nm": 150.0}, "LAK": {"100 T nm": 9.2, "1000 T nm": 120.0}, "HSE06": {"100 T nm": 11.0, "1000 T nm": 140.0}, "r²SCAN with spin–orbit coupling": {"100 T nm": 10.0, "1000 T nm": 140.0}}, "longitudinal_mean": {"r²SCAN": {"100 T nm": 6.1, "1000 T nm": 58.0}, "PBEsol": {"100 T nm": 6.7, "1000 T nm": 63.0}, "LAK": {"100 T nm": 5.3, "1000 T nm": 54.0}, "HSE06": {"100 T nm": 6.1, "1000 T nm": 58.0}, "r²SCAN with spin–orbit coupling": {"100 T nm": 5.9, "1000 T nm": 58.0}}, "in_r²SCAN_at_100_T_nm": {"field along x": {"current along x": 6.3, "current along y": 11.0, "current along z": 9.9}, "field along y": {"current along x": 11.0, "current along y": 6.2, "current along z": 9.9}, "field along z": {"current along x": 11.0, "current along y": 11.0, "current along z": 5.7}}}, "Fermi_surface": {"r²SCAN": {"rho_lambda_1e-16_ohm_m2": {"along a": 11.5, "along c": 10.2, "mean": 11.0}, "mean_speed_1e5_m_s": 10.2, "ballistic_conductance_1e15_S_m2": {"(0001)": 0.727, "(10-10)": 0.672, "(11-20)": 0.667, "(10-11)": 0.665}}, "PBEsol": {"rho_lambda_1e-16_ohm_m2": {"along a": 10.6, "along c": 9.99, "mean": 10.4}, "mean_speed_1e5_m_s": 10.1, "ballistic_conductance_1e15_S_m2": {"(0001)": 0.752, "(10-10)": 0.723, "(11-20)": 0.717, "(10-11)": 0.711}}, "LAK": {"rho_lambda_1e-16_ohm_m2": {"along a": 12.5, "along c": 10.2, "mean": 11.6}, "mean_speed_1e5_m_s": 10.3, "ballistic_conductance_1e15_S_m2": {"(0001)": 0.715, "(10-10)": 0.626, "(11-20)": 0.621, "(10-11)": 0.627}}, "HSE06": {"rho_lambda_1e-16_ohm_m2": {"along a": 11.5, "along c": 10.2, "mean": 11.0}, "mean_speed_1e5_m_s": 11.1, "ballistic_conductance_1e15_S_m2": {"(0001)": 0.729, "(10-10)": 0.673, "(11-20)": 0.667, "(10-11)": 0.666}}, "r²SCAN with spin–orbit coupling": {"rho_lambda_1e-16_ohm_m2": {"along a": 11.5, "along c": 10.3, "mean": 11.1}, "mean_speed_1e5_m_s": 10.2, "ballistic_conductance_1e15_S_m2": {"(0001)": 0.721, "(10-10)": 0.668, "(11-20)": 0.663, "(10-11)": 0.661}}}, "at_0_K": {"Hall_coefficient_1e-10_m3_C": {"r²SCAN": {"equal_mean_free_paths": {"field along a": -0.902, "field along c": -1.77, "mean": -1.19}, "equal_relaxation_times": {"field along a": 0.262, "field along c": 1.63, "mean": 0.717}}}, "largest_change_of_a_component_with_finer_meshes_and_sheets_in_r²SCAN": {"equal_mean_free_paths": {"1e-10_m3_C": 0.007, "percent_of_the_largest_component": 0.4}, "equal_relaxation_times": {"1e-10_m3_C": 0.007, "percent_of_the_largest_component": 0.4}}}, "copper_calculated_likewise": {"Hall_coefficient_at_295_K_1e-10_m3_C": {"with_the_phonons'_scattering": {"r²SCAN": -0.399, "PBEsol": -0.389, "RPBE": -0.477}, "equal_mean_free_paths": {"r²SCAN": -0.357, "PBEsol": -0.358, "LAK": -0.35, "HSE06": -0.375}, "equal_relaxation_times": {"r²SCAN": -0.452, "PBEsol": -0.453, "LAK": -0.444, "HSE06": -0.472}}, "transverse_magnetoresistance_at_100_T_nm_percent": {"r²SCAN": 0.027, "PBEsol": 0.027, "LAK": 0.027, "HSE06": 0.028}}, "structure_in_r²SCAN": {"conventional_cell": {"lengths_A": [9.027, 9.027, 16.9548], "angles_deg": [90.0, 90.0, 120.0]}, "primitive_vectors_A": [[4.5135, 2.6059, 5.6516], [-4.5135, 2.6059, 5.6516], [0.0, -5.2117, 5.6516]], "fractional_sites": [["Ga", 0.0, 0.0, 0.0], ["Ga", 0.5, 0.5, 0.0], ["Ga", 0.0, 0.5, 0.5], ["Ga", 0.5, 0.0, 0.5], ["Ga", 0.6785, 0.3758, 0.6785], ["Ga", 0.6785, 0.6785, 0.3758], ["Ga", 0.3758, 0.6785, 0.6785], ["Ga", 0.3215, 0.6242, 0.3215], ["Ga", 0.6242, 0.3215, 0.3215], ["Ga", 0.3215, 0.3215, 0.6242], ["Ga", 0.2784, 0.9782, 0.2784], ["Ga", 0.2784, 0.2784, 0.9782], ["Ga", 0.9782, 0.2784, 0.2784], ["Ga", 0.7216, 0.0218, 0.7216], ["Ga", 0.0218, 0.7216, 0.7216], ["Ga", 0.7216, 0.7216, 0.0218], ["Ga", 0.0997, 0.6124, 0.0997], ["Ga", 0.0997, 0.0997, 0.6124], ["Ga", 0.6124, 0.0997, 0.0997], ["Ga", 0.9003, 0.3876, 0.9003], ["Ga", 0.3876, 0.9003, 0.9003], ["Ga", 0.9003, 0.9003, 0.3876]]}, "notes_on_the_results": {"doubts": ["In HSE06 the program warned of a possible lower state, with a gap or unpaired spins, though true metals can get that warning too. None was searched for.", "The mean Hall coefficient's sign depends on the scattering: r²SCAN's for equal paths is the opposite of that for equal times, and so may be wrong.", "In r²SCAN its bands' parts of the mean Hall coefficient for equal paths nearly cancel, so unequal scattering could change even its sign.", "In LAK the Hall tensor's terms change sharply with energy, which our row of energies may not resolve, so at 295 K it may be 10% off or more."]}, "run_times": ["r²SCAN relaxation of the crystal, with a search for lower electronic states, in our DFT code (22 atoms): 314 s on 32 vCPUs (AMD EPYC 9755).", "r²SCAN Fermi sheets at 295 K, with their orbits in a magnetic field, in our DFT code, in which at least one calculation stopped for want of memory, 2 runs: 83 to 410 s each on 16 vCPUs (AMD EPYC 9R45, Intel Xeon).", "r²SCAN Fermi sheets at 295 K, with their orbits in a magnetic field, in our DFT code (22 atoms): 484 s on 32 vCPUs (Intel Xeon).", "r²SCAN Fermi sheets at 0 K, with their orbits in a magnetic field, in our DFT code (22 atoms): 101 s on 16 vCPUs (AMD EPYC).", "PBEsol Fermi sheets at 295 K, with their orbits in a magnetic field, in our DFT code, in which at least one calculation stopped for want of memory, 2 runs: 108 to 150 s each on 16 vCPUs (Intel Xeon).", "PBEsol Fermi sheets at 295 K, with their orbits in a magnetic field, in our DFT code (22 atoms): 322 s on 32 vCPUs (Intel Xeon).", "LAK Fermi sheets at 295 K, with their orbits in a magnetic field, in our DFT code, in which at least one calculation stopped for want of memory, 2 runs: 160 to 243 s each on 16 vCPUs (AMD EPYC, Intel Xeon).", "LAK Fermi sheets at 295 K, with their orbits in a magnetic field, in our DFT code (22 atoms): 240 s on 32 vCPUs (Intel Xeon).", "HSE06 Fermi sheets at 295 K, with their orbits in a magnetic field, in our DFT code, in which at least one calculation stopped for want of memory, 2 runs: 128 to 230 s each on 16 vCPUs (AMD EPYC, Intel Xeon).", "HSE06 Fermi sheets at 295 K, with their orbits in a magnetic field, in our DFT code (22 atoms): 170 s on 32 vCPUs (Intel Xeon).", "r²SCAN with spin–orbit coupling Fermi sheets at 295 K, with their orbits in a magnetic field, in our DFT code, in which at least one calculation stopped for want of memory, 2 runs: 125 to 595 s each on 16 vCPUs (AMD EPYC 9755, AMD EPYC 9R45).", "r²SCAN with spin–orbit coupling Fermi sheets at 295 K, with their orbits in a magnetic field, in our DFT code, in which at least one calculation stopped for want of memory: 148 s on 32 vCPUs (Intel Xeon).", "r²SCAN with spin–orbit coupling Fermi sheets at 295 K, with their orbits in a magnetic field, in our DFT code (22 atoms): 352 s on 32 vCPUs (Intel Xeon).", "r²SCAN Fermi sheets at 0 K, with their orbits in a magnetic field, in our DFT code, in which at least one calculation stopped for want of memory: 168 s on 16 vCPUs (Intel Xeon).", "r²SCAN Fermi sheets at 0 K, with their orbits in a magnetic field, in our DFT code (22 atoms): 355 s on 32 vCPUs (Intel Xeon).", "r²SCAN Fermi sheets at 295 K, for the sum over their triangles, in our DFT code, in which at least one calculation stopped for want of memory: 104 s on 16 vCPUs (Intel Xeon).", "r²SCAN Fermi sheets at 295 K, for the sum over their triangles, in our DFT code, in which at least one calculation stopped for want of memory: 68 s on 32 vCPUs (Intel Xeon).", "r²SCAN Fermi sheets at 295 K, for the sum over their triangles, in our DFT code (22 atoms): 1,081 s on 32 vCPUs (AMD EPYC).", "PBEsol Fermi sheets at 295 K, for the sum over their triangles, in our DFT code, in which at least one calculation stopped for want of memory: 92 s on 16 vCPUs (AMD EPYC).", "PBEsol Fermi sheets at 295 K, for the sum over their triangles, in our DFT code, in which at least one calculation stopped for want of memory: 52 s on 32 vCPUs (Intel Xeon).", "PBEsol Fermi sheets at 295 K, for the sum over their triangles, in our DFT code (22 atoms): 1,447 s on 32 vCPUs (Intel Xeon).", "LAK Fermi sheets at 295 K, for the sum over their triangles, in our DFT code, in which at least one calculation stopped for want of memory: 128 s on 16 vCPUs (Intel Xeon).", "LAK Fermi sheets at 295 K, for the sum over their triangles, in our DFT code, in which at least one calculation stopped for want of memory: 166 s on 32 vCPUs (Intel Xeon).", "LAK Fermi sheets at 295 K, for the sum over their triangles, in our DFT code (22 atoms): 1,128 s on 32 vCPUs (AMD EPYC).", "HSE06 Fermi sheets at 295 K, for the sum over their triangles, in our DFT code, in which at least one calculation stopped for want of memory: 269 s on 16 vCPUs (Intel Xeon).", "HSE06 Fermi sheets at 295 K, for the sum over their triangles, in our DFT code, in which at least one calculation stopped for want of memory: 58 s on 32 vCPUs (AMD EPYC).", "HSE06 Fermi sheets at 295 K, for the sum over their triangles, in our DFT code (22 atoms): 1,357 s on 32 vCPUs (AMD EPYC).", "r²SCAN with spin–orbit coupling Fermi sheets at 295 K, for the sum over their triangles, in our DFT code, in which at least one calculation stopped for want of memory: 259 s on 16 vCPUs (Intel Xeon).", "r²SCAN with spin–orbit coupling Fermi sheets at 295 K, for the sum over their triangles, in our DFT code, in which at least one calculation stopped for want of memory: 213 s on 32 vCPUs (Intel Xeon).", "r²SCAN with spin–orbit coupling Fermi sheets at 295 K, for the sum over their triangles, in our DFT code (22 atoms): 2,618 s on 32 vCPUs (AMD EPYC)."]}